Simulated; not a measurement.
{"material": "amorphous As₃₂Se₆₈", "family": "chalcogenide glasses", "design": {"Ge": 0, "As": 32, "Sb": 0, "Si": 0, "Ga": 0, "chalcogens": {"Se": 100}}, "nominal_atomic_percent": {"As": 32, "Se": 68.0}, "method": "A learned potential (a NEP fitted to r²SCAN-D3) cooled 16 melts of about 400 atoms from 1400 K at 0.5 K/ps in LAMMPS. The melts were cooled under 0.1 GPa, which was then released. The densities and neighbours are the potential's, at 300 K, over the 16 that stayed amorphous. The mean coordination counts an atom's neighbours, which lie within 1.18 times the sum of the covalent radii. The neighbours are counted in the same way. The rest are means over small cells, which the potential quenched faster. r²SCAN-D3 in the DFT code relaxed the atoms without spin, in a cell whose volume the potential had set, and HSE06 was run on the result. A gap lies between a cell's highest filled and lowest empty levels at Γ. The gap without tail states leaves about four orbitals per hundred atoms out of each band. The formation energy is from the elements' crystals, with no correction. The quench is many orders of magnitude faster than any real melt's, and the glass has no hydrogen or pores, so a deposited film may be denser or lighter. This composition may crystallise or unmix when it is really melted. In tests r²SCAN-D3 lowered the potential's resting cells by 20 to 75 meV/atom, so the potential's structures are approximate.", "check_against_measurements": {"summary": "This method's density was compared with 44 bulk chalcogenide glasses. It was 5% low on average and 12% low at worst, and a change between any two was off by 4.4% (root mean square). Between like glasses of one series it did no better than keeping the volume of an atom constant. The error follows the composition, for a reason that is unchecked. Ge–As–Se glasses with at most 25% Ge and at least 60% Se were 6 to 10% too light and GeS₂ 12%, while selenides with 33 to 40% Ge were within 2%, glasses with Ga within about 3%, and tellurides 0 to 5% too light. The number density is the same quantity over the known mean mass, so it has the same errors. No deposited film was compared, and nor was any gap, formation energy or coordination number.", "properties": {"density": {"bar": "met", "least_change_taken_as_resolved": "13%"}, "number density": {"bar": "met", "least_change_taken_as_resolved": "13%"}}}, "density_g_per_cm3": {"mean": 4.24, "standard_error": 0.008}, "atoms_per_nm3": {"mean": 32.872, "standard_error": 0.064}, "mean_coordination": {"mean": 2.324, "standard_error": 0.002}, "formation_energy_ev_per_atom": {"mean": -0.005, "standard_error": 0.002}, "r2scan_gap_ev": {"mean": 0.964, "standard_error": 0.114}, "r2scan_gap_without_tail_states_ev": {"mean": 1.632, "standard_error": 0.028}, "hse06_gap_ev": {"mean": 1.435, "standard_error": 0.11}, "hse06_gap_without_tail_states_ev": {"mean": 2.162, "standard_error": 0.034}, "each_glass_density_g_per_cm3": [4.231, 4.192, 4.237, 4.275, 4.286, 4.227, 4.215, 4.263, 4.251, 4.182, 4.255, 4.247, 4.203, 4.295, 4.22, 4.26], "neighbours": {"As": {"As": {"number": 0.025, "distance_angstrom": 2.538}, "Se": {"number": 2.994, "distance_angstrom": 2.437}}, "Se": {"As": {"number": 1.409, "distance_angstrom": 2.437}, "Se": {"number": 0.589, "distance_angstrom": 2.362}}}, "small_cells": {"asked": 6, "relaxed": 6, "with_hse06": 6, "whose_relaxation_ended_early": 0, "with_crystalline_order": 0}, "run_times": ["a learned potential's quench at 0.5 K/ps in LAMMPS, 4 melts to a run, 4 runs (400 atoms): 6,256 to 6,819 s each on 4 vCPUs (AMD EPYC).", "a learned potential's quench of 6 small cells in LAMMPS (81 atoms): 278 s on 4 vCPUs (AMD EPYC).", "r²SCAN-D3 relaxation, 6 runs (81 to 82 atoms): 177 to 1,015 s each on 16 vCPUs (AMD EPYC, Intel Xeon).", "r²SCAN-D3 single point, 6 runs (81 to 82 atoms): 8 to 16 s each on 16 vCPUs (AMD EPYC).", "HSE06 single point, 6 runs (81 to 82 atoms): 34 to 74 s each on 16 vCPUs (AMD EPYC, Intel Xeon)."]}